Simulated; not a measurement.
{"material": "amorphous Nb₂Si₂O₉ on 4H-SiC", "family": "amorphous insulators on GaN and silicon carbide", "design": {"channel": "4H-SiC", "host": "Nb", "guest": "Si", "share": 0.5, "nitrogen": 0}, "what": "one cell of amorphous Nb₂Si₂O₉", "formula": "Nb16O72Si16", "method": "Quenched from the melt with the learned potential PET-MAD, which also gave the vibrations, and relaxed with its cell in r²SCAN (our DFT code). The gap with vibrations is from one snapshot, so its difference from the gap at rest is noisy. A gap is at Γ. It passes over one filled level for every 20 anions, and up to as many empty ones that are spread over fewer than ten atoms. The number of empty levels that are passed over is 0 in r²SCAN, 0 in HSE06, and in dielectric-dependent PBE0 0 at rest and 2 in the snapshot. So those four gaps may not all end on the same level. With no empty level passed over in each, and the same filled ones, the gaps would be 3.66, 4.75, 6.45 and 5.96 eV. Our DFT code is version 0.2.0, and VASP is version 6.6.1, in our patched build r10. PET-MAD gives forces in two ways, as the gradient of its energy and by a quicker direct prediction, which needn't agree with it. This cell was quenched with the gradient, and the glasses in the method's own check against measurements with the direct forces. The optical permittivity is from r²SCAN in VASP.", "check_against_measurements": {"summary": "Barriers for holes were compared with 18 photoemission values from three groups, mostly of simple oxides on GaN. A change of insulator within one group's values was 0.63 eV off, against 1.03 eV for predicting no change, but among the metal oxides alone it was hardly better than predicting no change. Barriers for electrons failed the same check (1.6 eV off, no better than no change), and oxynitrides, the interface's own dipole and the other properties are unchecked.", "properties": {"barrier for holes": {"bar": "missed, with an error in a change of 0.63 eV, where 0.5 was allowed and predicting no change gives 1.03", "least_change_taken_as_resolved": "0.65 eV"}}, "failed": {"barrier for electrons": "an error in a change of 1.63 eV, against a bar of 0.50 and 1.60 for predicting no change"}}, "known_limit": "Against 12 measured cases on GaN and SiC, ten of this method's conduction edges were within about 0.8 eV, as often high as low. MgO's was about 3 eV too low, and that of an oxide of Al and Ti 1.5 eV too high. So a change in the barrier for electrons between insulators was no better than predicting none.", "caveats": ["By our own rule, a cell is partly crystallised if its cations' strongest Bragg peak is over half a perfect crystal's. Glassy ones have 0.15 to 0.4 of it, and some lie between.", "The hybrid's gaps of these glasses can miss those of real films by about 2 eV either way. Silica's is 9.9 eV against a measured 8.9 (Afanas'ev and Stesmans, 2000), and MgO's barriers on GaN are 2.3 eV for holes and 0.1 for electrons, against a measured 1.2 and 2.8 (Supardan and colleagues, 2019)."], "quench_ps": 13.8, "partly_crystallised": false, "density_g_cm3": 2.892, "optical_permittivity_zz": 2.877, "gap_ev": {"r2scan": 3.663, "hse06": 4.754, "dielectric_dependent_pbe0": 6.454, "dielectric_dependent_pbe0_with_vibrations": 6.345}, "cations": {"Nb": {"anions_around": 4.938, "median_bond_angstrom": 1.92}, "Si": {"anions_around": 4.0, "median_bond_angstrom": 1.623}}, "largest_force_left_ev_angstrom": 0.016, "structure_from_learned_potential": {"lattice_angstrom": [[12.131, 0.0, 0.0], [0.0, 12.131, 0.0], [0.0, 0.0, 12.131]], "sites_fractional": [["Nb", 0.4567, 0.9054, 0.1866], ["O", 0.3743, 0.4364, 0.2718], ["O", 0.8519, 0.4262, 0.9959], ["Nb", 0.704, 0.2966, 0.6786], ["O", 0.9181, 0.341, 0.1808], ["O", 0.7331, 0.3573, 0.3109], ["O", 0.6207, 0.9069, 0.1231], ["O", 0.1284, 0.3377, 0.5781], ["O", 0.6529, 0.9529, 0.5551], ["O", 0.5167, 0.7718, 0.4785], ["O", 0.7397, 0.7531, 0.4273], ["O", 0.0261, 0.2832, 0.0031], ["O", 0.536, 0.7312, 0.8441], ["O", 0.4633, 0.7953, 0.0556], ["Si", 0.0022, 0.3382, 0.5386], ["Nb", 0.8004, 0.523, 0.5924], ["O", 0.6415, 0.5445, 0.8976], ["O", 0.2517, 0.5012, 0.6623], ["Nb", 0.2714, 0.5563, 0.0352], ["Si", 0.8597, 0.7702, 0.9297], ["O", 0.594, 0.3122, 0.7779], ["Nb", 0.4237, 0.3122, 0.7987], ["Si", 0.617, 0.3439, 0.241], ["O", 0.2687, 0.7387, 0.6585], ["O", 0.1752, 0.1618, 0.86], ["O", 0.4157, 0.518, 0.0731], ["O", 0.3134, 0.3845, 0.4798], ["Si", 0.4559, 0.5139, 0.2052], ["O", 0.015, 0.1085, 0.729], ["O", 0.1041, 0.732, 0.822], ["O", 0.1858, 0.4361, 0.0374], ["O", 0.4596, 0.4695, 0.7817], ["Si", 0.5686, 0.0827, 0.8606], ["Nb", 0.3441, 0.0509, 0.5645], ["O", 0.3275, 0.3304, 0.9123], ["O", 0.2211, 0.076, 0.6615], ["O", 0.9113, 0.5568, 0.2619], ["O", 0.8408, 0.9268, 0.1373], ["Si", 0.9072, 0.3151, 0.0492], ["Nb", 0.538, 0.6003, 0.7508], ["O", 0.4621, 0.0461, 0.6428], ["Nb", 0.5742, 0.8285, 0.9591], ["Si", 0.6954, 0.0506, 0.6361], ["Si", 0.7235, 0.9684, 0.1866], ["O", 0.9299, 0.4329, 0.599], ["O", 0.2645, 0.6038, 0.8888], ["Nb", 0.7842, 0.5126, 0.8854], ["O", 0.328, 0.8268, 0.2394], ["O", 0.1228, 0.9476, 0.8079], ["Si", 0.8812, 0.8015, 0.1609], ["Si", 0.1378, 0.0742, 0.7661], ["Nb", 0.8643, 0.6885, 0.348], ["Si", 0.3235, 0.6973, 0.2643], ["O", 0.1116, 0.3917, 0.8162], ["O", 0.4113, 0.0307, 0.1434], ["O", 0.2673, 0.2385, 0.2714], ["O", 0.328, 0.3009, 0.6778], ["O", 0.8163, 0.5415, 0.4392], ["O", 0.6553, 0.0499, 0.7635], ["O", 0.3675, 0.1604, 0.4608], ["O", 0.7795, 0.7306, 0.2152], ["O", 0.4646, 0.1618, 0.8324], ["O", 0.727, 0.9462, 0.3188], ["O", 0.6984, 0.3973, 0.5645], ["O", 0.0075, 0.83, 0.6556], ["O", 0.8238, 0.2154, 0.025], ["O", 0.5258, 0.9621, 0.9035], ["Si", 0.7008, 0.185, 0.0666], ["O", 0.5241, 0.2767, 0.3064], ["O", 0.7322, 0.8066, 0.9485], ["O", 0.9261, 0.8559, 0.8537], ["O", 0.8584, 0.6471, 0.8748], ["O", 0.3328, 0.8965, 0.5143], ["O", 0.4452, 0.641, 0.2474], ["O", 0.9651, 0.7842, 0.2639], ["O", 0.8317, 0.2263, 0.7379], ["O", 0.7915, 0.439, 0.7536], ["O", 0.9683, 0.7204, 0.4647], ["O", 0.5811, 0.4713, 0.2148], ["O", 0.6442, 0.293, 0.1197], ["O", 0.925, 0.7533, 0.0452], ["O", 0.5217, 0.922, 0.3307], ["Nb", 0.1583, 0.3094, 0.9209], ["Si", 0.0416, 0.8441, 0.7858], ["O", 0.244, 0.6407, 0.1686], ["O", 0.9833, 0.3651, 0.4073], ["O", 0.6631, 0.5877, 0.6666], ["O", 0.7111, 0.0981, 0.1662], ["Nb", 0.6373, 0.8707, 0.4252], ["O", 0.6638, 0.1734, 0.5908], ["Nb", 0.1963, 0.6326, 0.7338], ["Nb", 0.3735, 0.7488, 0.5246], ["Si", 0.2531, 0.3843, 0.5964], ["Nb", 0.3666, 0.293, 0.3544], ["O", 0.8648, 0.658, 0.6384], ["O", 0.3023, 0.685, 0.4001], ["O", 0.9473, 0.2176, 0.5565], ["O", 0.8299, 0.0428, 0.6305], ["Nb", 0.8766, 0.4164, 0.3082], ["O", 0.4489, 0.6511, 0.6392], ["O", 0.0751, 0.6247, 0.6334], ["Si", 0.9091, 0.1457, 0.6632], ["Si", 0.9809, 0.7127, 0.5967], ["O", 0.6351, 0.1375, 0.962]]}, "structure_after_r2scan": {"lattice_angstrom": [[12.138, 0.007, -0.214], [0.007, 12.265, -0.188], [-0.214, -0.188, 11.915]], "sites_fractional": [["Nb", 0.4525, 0.9009, 0.1796], ["O", 0.3793, 0.4413, 0.2833], ["O", 0.8527, 0.4214, 0.9941], ["Nb", 0.7047, 0.2996, 0.6776], ["O", 0.9241, 0.3425, 0.1812], ["O", 0.7386, 0.3498, 0.3118], ["O", 0.6188, 0.9143, 0.1205], ["O", 0.127, 0.3355, 0.5814], ["O", 0.6565, 0.9506, 0.559], ["O", 0.5143, 0.7746, 0.4855], ["O", 0.7326, 0.7464, 0.4187], ["O", 0.0221, 0.2751, 0.9969], ["O", 0.5389, 0.7322, 0.838], ["O", 0.4668, 0.7941, 0.0462], ["Si", 1.0, 0.3396, 0.5417], ["Nb", 0.7969, 0.522, 0.5897], ["O", 0.6457, 0.5489, 0.8999], ["O", 0.2508, 0.5009, 0.6652], ["Nb", 0.2728, 0.5425, 0.0356], ["Si", 0.8623, 0.7761, 0.9269], ["O", 0.5956, 0.3148, 0.7764], ["Nb", 0.4255, 0.3166, 0.8035], ["Si", 0.6169, 0.343, 0.2466], ["O", 0.2725, 0.7397, 0.661], ["O", 0.1875, 0.1541, 0.8684], ["O", 0.4182, 0.5082, 0.0786], ["O", 0.3087, 0.3816, 0.4809], ["Si", 0.4592, 0.5133, 0.2138], ["O", 0.0212, 0.1191, 0.7309], ["O", 0.1096, 0.7369, 0.8222], ["O", 0.1814, 0.4283, 0.0437], ["O", 0.4608, 0.4711, 0.7842], ["Si", 0.5668, 0.0829, 0.8582], ["Nb", 0.3408, 0.0529, 0.5601], ["O", 0.3301, 0.3374, 0.9167], ["O", 0.2216, 0.0739, 0.6606], ["O", 0.9016, 0.556, 0.252], ["O", 0.8377, 0.936, 0.1457], ["Si", 0.9073, 0.3115, 0.0477], ["Nb", 0.5386, 0.5983, 0.7483], ["O", 0.4616, 0.0495, 0.6391], ["Nb", 0.5769, 0.8346, 0.9541], ["Si", 0.6994, 0.0533, 0.6372], ["Si", 0.7202, 0.9751, 0.1933], ["O", 0.9285, 0.4352, 0.6015], ["O", 0.2607, 0.5957, 0.8907], ["Nb", 0.7876, 0.5162, 0.8888], ["O", 0.3264, 0.8218, 0.2308], ["O", 0.121, 0.95, 0.805], ["Si", 0.8796, 0.8121, 0.1625], ["Si", 0.1417, 0.074, 0.7668], ["Nb", 0.8584, 0.6862, 0.339], ["Si", 0.3257, 0.6958, 0.2619], ["O", 0.1131, 0.3737, 0.8143], ["O", 0.4034, 0.0239, 0.1394], ["O", 0.2738, 0.2452, 0.2568], ["O", 0.3279, 0.301, 0.6794], ["O", 0.8129, 0.5378, 0.4339], ["O", 0.6577, 0.0545, 0.7647], ["O", 0.3606, 0.159, 0.4551], ["O", 0.7786, 0.7345, 0.2014], ["O", 0.4663, 0.1668, 0.8324], ["O", 0.7224, 0.9464, 0.3255], ["O", 0.6976, 0.394, 0.5593], ["O", 0.0081, 0.8258, 0.6498], ["O", 0.8192, 0.2142, 0.0317], ["O", 0.5229, 0.9617, 0.8917], ["Si", 0.6982, 0.1848, 0.0739], ["O", 0.526, 0.2788, 0.3127], ["O", 0.735, 0.8144, 0.9425], ["O", 0.9272, 0.8554, 0.8472], ["O", 0.8621, 0.6493, 0.88], ["O", 0.3295, 0.8969, 0.5135], ["O", 0.449, 0.6423, 0.2508], ["O", 0.9586, 0.7903, 0.2718], ["O", 0.8343, 0.2328, 0.7415], ["O", 0.7919, 0.4425, 0.753], ["O", 0.9658, 0.709, 0.4597], ["O", 0.5846, 0.4708, 0.2269], ["O", 0.6361, 0.2925, 0.1207], ["O", 0.9305, 0.7716, 0.0459], ["O", 0.5185, 0.9144, 0.329], ["Nb", 0.1596, 0.3011, 0.9259], ["Si", 0.0432, 0.8447, 0.7828], ["O", 0.2458, 0.6319, 0.1665], ["O", 0.9854, 0.3678, 0.4085], ["O", 0.6627, 0.5864, 0.6636], ["O", 0.7091, 0.1044, 0.1784], ["Nb", 0.6347, 0.8663, 0.4265], ["O", 0.6657, 0.1723, 0.5893], ["Nb", 0.1996, 0.6353, 0.7346], ["Nb", 0.3713, 0.7515, 0.5263], ["Si", 0.2513, 0.3832, 0.5988], ["Nb", 0.3681, 0.2948, 0.3542], ["O", 0.865, 0.6564, 0.6374], ["O", 0.3001, 0.6867, 0.3969], ["O", 0.9425, 0.2218, 0.5567], ["O", 0.8339, 0.0472, 0.6341], ["Nb", 0.8767, 0.4182, 0.3087], ["O", 0.4473, 0.6446, 0.634], ["O", 0.0763, 0.6218, 0.6315], ["Si", 0.9113, 0.1525, 0.6657], ["Si", 0.98, 0.7064, 0.5938], ["O", 0.6325, 0.1295, 0.9688]]}, "run_times": ["r²SCAN and HSE06 on the channel's crystal in our DFT code (8 atoms): 8 s on 16 vCPUs (Intel Xeon).", "melt and quench of the insulator on the channel with PET-MAD, 10 runs (284 atoms): 735 to 2,336 s each on 16 vCPUs (AMD EPYC, Intel Xeon).", "r²SCAN relaxation of the stack in our DFT code, 10 runs (380 atoms): 230 to 624 s each on 16 vCPUs (AMD EPYC, Intel Xeon).", "melt, quench and vibrations of the glass with PET-MAD, on its energy's gradient, 6 runs (104 atoms): 1,958 to 2,135 s each on 4 vCPUs (Intel Xeon).", "r²SCAN relaxation of the glass in our DFT code, 6 runs (104 atoms): 126 to 1,464 s each on 16 vCPUs (AMD EPYC, Intel Xeon).", "levels of the glass in our DFT code, once with HSE06 and twice with dielectric-dependent PBE0, 6 runs (104 atoms): 241 to 674 s each on 16 vCPUs (AMD EPYC, Intel Xeon)."]}